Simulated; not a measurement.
{"film": "amorphous In–Ga–Zn oxide (In:Ga:Zn = 10:1:1)", "defect": "an oxygen vacancy", "method": "Plane-wave PAW DFT in VASP 6.6.1, with the potentials In_d, Ga_d_GW, Zn, O and H, at 450 eV, in a periodic amorphous cell of about 72 metal atoms, made self-consistent at the one k-point (¼, ¼, ¼). Each run begins with a rough one in PBEsol, which in a charged cell gives a BRMIX warning, as it starts from neutral atoms. Every run is a single point at a structure that r²SCAN relaxed in our DFT code, in a cell that a learned potential had quenched. A defect's structure is a minimum from a search about one site. It needn't be the lowest there, nor its charge the stable one. The cell has one defect for about 100 O, and a uniform background cancels any charge. Its O are matched to the perfect film's by the least movement, which also names any vacant site, and a distance from the defect is from the nearest of that site and its H. r²SCAN and LAK are meta-GGAs, and HSE06 is a screened hybrid. A shift is a core electron's binding energy, as XPS sees it, less its element's mean in the perfect cell. An initial-state shift has no hole, and is that of the depth of r²SCAN's 1s level, for the metals too. A shift with the hole comes from the cost in total energy of taking an electron from one atom's O 1s, In 3d, Ga 2p or Zn 2p shell and out of the cell, while the valence electrons relax, without spin, and the atoms and the other core electrons are held. That cost less the 1s level's depth is set against its mean over eight O, or two atoms of that metal, drawn at random from the perfect cell, and the difference is added to the initial-state shift. A defect's cell is aligned with the perfect one on the levels of the half of the atoms that lie furthest from the defect. The atoms described are any hydroxyl's O, the nearest metal to any H on metal and, where electrons are trapped, the nearby metal or pair of metals whose spheres gain most s electrons in r²SCAN. Beside an H, those must also match the metals that hold the electrons in our DFT code. If that leaves no O or no metal, the most changed one is added, which is that within 4 Å whose 1s level the defect moves most, up or down. In, Ga and Zn count as bonded to O within 2.65, 2.35 and 2.5 Å, and to H within 2.45, 2.2 and 2.25, and H to O within 1.3.", "film's_making": "The film is modelled by 7 cubic, periodic and stoichiometric cells of 177 atoms, with no surface and no hydrogen of their own. A learned potential cooled each from a melt, at 30 K/ps from 1,900 to 700 K, at no pressure. Most compositions were cooled more slowly, but those like this one then tend to crystallise. 1 more of this film's cells was dropped for beginning to crystallise. r²SCAN relaxed the cells to zero pressure, though a cube keeps a shear stress of about 1 GPa, and aged them: it put a vacancy (neutral, and +2) or a proton at each O, or a hydride beside each metal atom, relaxed, undid that and relaxed again, and kept any form that was over 0.04 eV lower with no O–O or metal–metal bond. A wider search can still find lower ones. A sputtered or ALD film isn't made so, and its structure may differ.", "known_errors": "An initial-state shift can have the wrong sign beside a defect: in our first 450 or so defects, r²SCAN's hole added 0.4 to 1.0 eV at a hydroxyl, and took 0.3 to 1.0 eV from a metal with trapped electrons, 0.2 ± 0.1 from a hydride's metal and 0.1 ± 0.2 from an O beside a vacancy. Beside a charged defect that was alone, with no free carriers, the shifts would be roughly 0.2 eV higher for each positive charge and lower for each negative one, which can be 100% of them, and that isn't added. The few drawn atoms leave the zero of the shifts with a hole unsure by about 0.04 eV, or 8% of a shift of 0.5 eV. In five defects' cells, a cutoff of 600 eV or four k-points moved r²SCAN's shifts by at most 0.01 eV, or 2% of their mean size. Between gases, such shifts were within about 5% of those of PySCF with all electrons, though each metal had only two or three gases. No larger cell was tried, and no second code has repeated a film.", "lab_check": "Against hydroxyls' measured O 1s shifts in eight crystalline hydroxides and oxyhydroxides, r²SCAN's were 14% (0.16 eV) off on average, mostly too small, which passes our bar of 25%. LAK's and HSE06's were 12% off. In amorphous InGaZnO₄, ZnGa₂O₄ and ZnAl₂O₄, seven separations of O 1s from a metal's line, less the same in that metal's own oxide, were 92% (0.23 eV) off in r²SCAN, which misses that bar, though the sources themselves scatter by 0.1 to 0.3 eV. The shifts of metal–metal bonds in GaSe and InSe had the right sign and were 33% too small, but are too few for a test. No shift at a vacancy or a hydride was checked.", "series": "XPS shifts: oxygen vacancies in amorphous In–Ga–Zn oxide (In:Ga:Zn = 10:1:1)", "cell": {"name": "cell 4, site 130", "atoms_with_no_defect": "In60 Ga6 Zn6 O105", "side_Å": 13.36, "film's_density_g/cm³": 6.57}, "charge": "0", "metals_about_the_vacant_site_in_the_perfect_film": "In2Ga", "atoms_within_4_Å_of_the_defect_or_described_below,_by_their_numbers_in_this_cell,_xyz_in_Å": "the vacant site: 0.00 0.00 0.00; Ga 64: 0.55 -1.46 0.93; In 13: 0.73 0.03 -2.02; In 27: -1.68 1.68 1.11; O 130: -0.32 1.15 2.57; O 164: 2.47 0.95 -1.07; O 88: -0.93 -1.94 1.99; O 151: -3.02 0.52 0.01; O 172: -0.72 2.98 -0.18; In 29: 1.32 2.75 -0.68; O 114: 1.70 -1.23 2.41; In 21: 2.06 0.78 2.35; O 118: 1.15 -3.01 0.19; O 141: -2.48 -1.93 -0.84; O 127: -1.23 -0.04 -3.08; O 78: 0.45 2.14 -2.60; In 26: -2.88 -1.75 1.16; O 99: 2.16 2.54 1.29; In 20: -3.00 -0.11 -1.96; O 162: 0.97 -1.87 -2.92; O 148: -2.97 -0.25 2.67", "about_this_form": ["In r²SCAN this form's highest filled level lies over the conduction edge or within 0.3 eV of it, so in a larger cell the band may take its electrons."], "atoms": [{"line": "O 1s of atom 130", "is": "the most changed O within 4 Å", "neighbours_(and_how_many_O_each_metal_has)": "In at 2.06 Å (4 O), In at 2.20 Å (6 O), In at 2.20 Å (6 O), In at 2.42 Å (5 O)", "from_the_defect_Å": 2.83, "in_the_perfect_film": "In at 2.09 Å (5 O), In at 2.16 Å (6 O), In at 2.19 Å (6 O), In at 2.38 Å (5 O)", "moved_from_there_Å": 0.06, "initial-state_shift_in_r²SCAN_eV": 0.66, "of_which_the_change_from_the_perfect_film_eV": 0.21, "shift_with_the_hole_eV": {"r²SCAN": 0.46, "LAK": 0.44, "HSE06": 0.47}}, {"line": "Ga 2p of atom 64", "is": "a metal with a share of the trapped electrons", "neighbours": "O at 1.82, 1.89 and 1.89 Å; nearest metal In at 3.05 Å", "from_the_defect_Å": 1.81, "in_the_perfect_film": "O at 1.81, 1.85, 1.86 and 1.87 Å; nearest metal In at 3.08 Å", "moved_from_there_Å": 0.13, "s_electrons_gained_in_r²SCAN": 0.08, "initial-state_shift_in_r²SCAN_eV": 0.13, "of_which_the_change_from_the_perfect_film_eV": 0.28, "shift_with_the_hole_eV": {"r²SCAN": -0.77, "LAK": -0.85, "HSE06": -0.85}}, {"line": "In 3d of atom 13", "is": "a metal with a share of the trapped electrons", "neighbours": "O at 2.12, 2.19, 2.20, 2.23 and 2.29 Å; nearest metal Zn at 3.06 Å", "from_the_defect_Å": 2.15, "in_the_perfect_film": "O at 2.10, 2.17, 2.19, 2.20, 2.22 and 2.29 Å; nearest metal Zn at 3.06 Å", "moved_from_there_Å": 0.1, "s_electrons_gained_in_r²SCAN": 0.06, "initial-state_shift_in_r²SCAN_eV": 0.24, "of_which_the_change_from_the_perfect_film_eV": 0.38, "shift_with_the_hole_eV": {"r²SCAN": -0.39, "LAK": -0.41, "HSE06": -0.47}}], "other_atoms_within_4_Å": {"columns": "the atom (and its neighbours), its distance from the defect in Å, its initial-state shift in r²SCAN, and the change in that from the perfect film, in eV", "rows": ["In 27 (4 O, was 5 O) 2.62 0.45 0.34", "O 164 (In4) 2.85 0.14 0.12", "O 88 (In3Ga) 2.93 0.12 0.06", "O 151 (In3Ga) 3.06 0.33 0.10", "O 172 (In3) 3.07 0.21 0.19", "In 29 (5 O) 3.13 -0.20 0.07", "O 114 (In2Ga) 3.20 -0.14 0.00", "In 21 (5 O) 3.22 0.15 0.05", "O 118 (In2Ga) 3.23 -0.17 -0.06", "O 141 (In3) 3.25 -0.15 0.08", "O 127 (In3Zn) 3.32 0.37 0.01", "O 78 (In4) 3.40 -0.36 0.03", "In 26 (6 O) 3.57 -0.04 0.04", "O 99 (In3) 3.57 0.11 0.03", "In 20 (5 O) 3.59 -0.22 0.00", "O 162 (In3Zn) 3.60 0.03 0.00", "O 148 (In3) 4.00 -0.27 0.13"]}, "initial-state_shifts_in_r²SCAN_of_the_cell's_104_O": {"mean_change_from_the_perfect_film_of_the_13_within_4_Å_eV": 0.07, "greatest_eV": {"here": 0.86, "at_the_same_sites_in_the_perfect_film": 0.85}, "number_over_+0.8_eV": {"here": 1, "at_the_same_sites_in_the_perfect_film": 1}}, "mean_seconds_for_one_hole_on_16_vCPUs,_with_the_last_two_starting_from_r²SCAN's_orbitals": {"the start in PBEsol": 277, "r²SCAN": 458, "LAK": 492, "HSE06": 2817}, "run_times": ["r²SCAN ground state, with core levels and field gradients, in VASP, 2 runs (176 to 177 atoms): 609 to 661 s each on 16 vCPUs (Intel Xeon).", "single points with a core hole in r²SCAN, then LAK, then HSE06, in VASP, 3 runs (176 atoms): 3,289 to 4,992 s each on 16 vCPUs (AMD EPYC, Intel Xeon).", "LAK ground state, with core levels and field gradients, in VASP (176 atoms): 657 s on 16 vCPUs (Intel Xeon).", "HSE06 ground state, with core levels and field gradients, in VASP (176 atoms): 4,713 s on 16 vCPUs (Intel Xeon)."]}